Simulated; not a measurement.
{"formula": "Tl3PmEr2Se6", "space_group": "C2/m", "property": "effective masses", "method": {"name": "r²SCAN+rVV10 without spin–orbit coupling or phonons, as the bare bands' conductivity masses, averaged over each edge's carriers at 300 K", "program": "Our DFT code and BoltzTraP2 26.3.1", "known_error": "We have no test with 4f electrons in the core, and in our tests against HSE06 with spin–orbit coupling, r²SCAN's mean masses were 8% off for the electrons of 12 semiconductors and 13% off for the holes of nine, which were mostly too light."}, "notes": ["A carrier's mass is the harmonic mean over directions.", "The distance to the next band is the least at one k-point, among the states within 0.1 eV of the edge.", "Spin–orbit coupling on its heavy atoms can change the masses markedly.", "Real 4f levels, which are left out, can lie within the gap, and then take the place of a band edge.", "Coordinates of k are in the reciprocal axes of the conventional cell.", "The remaining notes are on the crystal's structure and ground state.", "Pm and Er are calculated as trivalent, with their 4f electrons held in the core, so those moments and levels are left out. Their PAW files are pslibrary's, regenerated with an added f projector that was set by agreement with VASP.", "The gap in r²SCAN+rVV10 is typically 20 to 30% too narrow, by our tests.", "The ground state's values with spin–orbit coupling are our DFT code's without it, plus the changes that VASP finds in r²SCAN, since our DFT code can't add it with our PAW files that hold 4f electrons in the core."], "structure": {"cell": {"a": 7.179, "b": 12.428, "c": 8.053, "beta": 107.28}, "sites": [["Tl", "2a", 0, 0, 0], ["Tl", "4g", 0, 0.3359, 0], ["Pm", "2d", 0, 0.5, 0.5], ["Er", "4h", 0, 0.1669, 0.5], ["Se", "4i", 0.2253, 0, 0.7047], ["Se", "8j", 0.2404, 0.3286, 0.7073]], "relaxed_in": "r²SCAN+rVV10", "starting_structure": "a calculated one from the Alexandria database"}, "values": {"electron_mass_mₑ": 0.74, "electron_masses_by_direction_mₑ": {"along a": 0.48, "along b": 0.59, "normal to the ab plane": 3.2}, "electron_density_of_states_mass_mₑ": 3.5, "effective_density_of_conduction_states_at_300_K_per_cm3": 1.6e+20, "conduction_bottom_at": "near k = (0.55, 0.36, −0.44)", "distance_to_the_next_conduction_band_eV": 0.03, "hole_mass_mₑ": 0.28, "hole_masses_by_direction_mₑ": {"normal to the ab plane": 0.16, "along a": 0.44, "along b": 0.44}, "hole_density_of_states_mass_mₑ": 0.3, "effective_density_of_valence_states_at_300_K_per_cm3": 4.2e+18, "valence_top_at": "zone-boundary point k = (0, 0, 0.5)", "distance_to_the_next_valence_band_eV": 1.01}, "ground_state": {"method": "r²SCAN+rVV10", "program": "our DFT code", "energy_above_hull_meV_per_atom": 3, "magnetic_order_without_4f_moments": "none"}, "run_times": {"this_property": ["Our DFT code, r²SCAN+rVV10 single point with band energies, 6 runs (12 atoms, 30 k-points): from 11 s (bands at 55 k-points) to 60 s (bands at 320 k-points) on 16 vCPUs (Intel Xeon), summing to 3.6 min.", "Our DFT code, r²SCAN+rVV10 single point with band energies (12 atoms, 30 k-points, bands at 1 k-point): 13 s on 4 vCPUs (Intel Xeon).", "BoltzTraP2, band interpolation and Boltzmann transport (12 atoms, 5 bands, 689 irreducible k-points): 30 s on 4 vCPUs (AMD EPYC).", "Together these used 60 vCPU-minutes."]}}